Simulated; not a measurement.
{"material": "amorphous Ni₆₃Al₂₉Ta₈", "nominal_atomic_percent": {"Al": 29.0, "Ni": 63.0, "Ta": 8.0}, "how_its_cells_were_made": "The learned potential PET-MAD-S 1.6 cooled 6 melts of about 100 atoms (starting temperature 1700 to 2600 K) at 21 to 62 K/ps, with its pressure corrected to DFT's, to 45% of their starting temperature, and then to 300 K in a few ps. VASP, in r²SCAN at one k-point, without spin, then relaxed each glass's atoms and volume at 0 K. So fast a quench leaves more disorder than a real glass has, and the composition may really crystallise or unmix.", "cell": "Number 5 of 6. One cell's values scatter about the glass's.", "atoms_in_the_cell": {"Al": 28, "Ni": 61, "Ta": 8}, "structure": {"method": "A learned potential's quench, relaxed in r²SCAN by VASP.", "cubic_cell_side_angstrom": 10.533, "positions_angstrom": {"Al": [[2.06, 5.38, 6.0], [4.48, 7.53, 6.79], [5.25, 4.03, 8.42], [2.39, 1.52, 7.55], [4.89, 9.66, 5.21], [9.63, 5.51, 10.06], [8.22, 3.02, 0.32], [8.96, 4.45, 7.1], [7.57, 7.3, 9.4], [7.11, 1.81, 4.76], [4.66, 1.11, 0.97], [1.12, 7.61, 8.06], [2.97, 1.77, 3.34], [3.0, 10.45, 9.57], [8.22, 9.95, 8.67], [9.33, 2.95, 3.13], [4.75, 1.98, 6.4], [2.34, 8.12, 2.38], [10.2, 1.07, 7.65], [1.59, 4.17, 9.6], [6.68, 6.02, 7.05], [5.7, 5.4, 4.35], [5.54, 9.21, 9.19], [6.33, 5.39, 0.54], [3.73, 7.09, 0.08], [5.7, 8.66, 2.83], [2.16, 5.39, 1.7], [9.58, 6.09, 3.37]], "Ni": [[7.02, 10.02, 4.39], [7.49, 4.71, 9.0], [1.21, 3.7, 3.39], [2.3, 0.35, 1.31], [6.67, 3.71, 6.35], [5.08, 3.15, 4.41], [4.46, 5.05, 6.33], [7.78, 4.2, 4.2], [7.08, 6.55, 2.93], [1.32, 10.34, 3.46], [6.3, 0.14, 7.09], [0.13, 6.95, 5.85], [10.38, 4.58, 5.15], [0.23, 10.01, 5.57], [4.02, 10.13, 7.33], [3.06, 3.69, 7.8], [8.24, 8.69, 2.75], [3.63, 9.88, 3.24], [7.91, 9.28, 0.37], [9.85, 8.95, 7.44], [0.29, 7.01, 1.52], [0.07, 8.35, 3.66], [6.64, 0.66, 10.14], [2.27, 2.98, 1.41], [4.17, 9.26, 0.91], [3.95, 7.27, 4.27], [7.06, 8.41, 7.22], [6.07, 7.74, 0.69], [1.46, 6.35, 3.83], [3.37, 4.88, 3.9], [6.82, 2.93, 2.4], [9.93, 7.91, 9.84], [5.84, 3.0, 10.47], [3.28, 2.37, 9.9], [4.58, 6.27, 2.14], [0.34, 10.03, 9.39], [9.01, 6.74, 7.69], [9.76, 3.22, 9.08], [9.03, 2.57, 5.81], [0.73, 3.16, 7.07], [1.65, 9.83, 7.44], [2.83, 0.48, 5.38], [0.27, 1.54, 2.09], [3.31, 8.3, 8.7], [5.35, 0.99, 3.27], [0.49, 5.37, 7.88], [4.95, 1.44, 8.67], [1.48, 6.4, 10.07], [8.33, 4.78, 1.82], [2.76, 3.1, 5.44], [6.29, 7.63, 5.05], [9.07, 0.9, 10.36], [3.86, 4.76, 10.35], [0.07, 3.96, 1.11], [8.26, 6.08, 5.38], [9.33, 0.27, 3.76], [5.33, 6.54, 8.91], [8.48, 0.25, 6.29], [8.46, 7.03, 1.08], [1.75, 8.67, 0.15], [3.01, 5.98, 8.21]], "Ta": [[2.16, 8.54, 5.27], [8.72, 8.47, 5.25], [10.29, 9.61, 1.44], [7.57, 0.6, 2.0], [0.86, 1.68, 10.23], [0.65, 1.82, 4.93], [4.53, 3.75, 2.03], [7.45, 2.11, 8.13]]}}, "density": {"method": "The volume that VASP's r²SCAN gave after the learned potential's quench.", "known_error": "Against 31 measured amorphous metals it was 3% high on average, and its root-mean-square error in a change was 9%.", "g_per_cm3": 8.22}, "resistivity": {"method": "Calculated by the Kubo–Greenwood formula, in r²SCAN without spin, by our plane-wave PAW DFT code, at 500 eV on a shifted 3×3×3 mesh. The formula's delta function is broadened to a half-width of 0.1 eV at 1/e of its height. The conductivity is averaged over the axes. The structure is VASP's relaxed one, with no thermal motion, so the temperature enters only by the Fermi function. Spin–orbit coupling, localisation beyond the cell, and a real sample's impurities, voids and surfaces are left out.", "known_error": "It narrowly missed our bar on 93 measured amorphous metals with under 40% of Mn, Fe and Co. It was about 10% low on average, and the root-mean-square error of the logarithm was 26% (32% among films), against 53% for one constant. By a split made afterwards, the 71 that are based on transition metals give 21% against 28%, with 83% of clearly different pairs in the right order, where our bar is 85%. All ten that measure over 300 µΩ cm came out at 0.4 to 0.7 of that. Only one of the 93 held nitrogen, and none was a boride or phosphide of an early transition metal.", "cautions": ["Some of these results are doubtful; see the notes after them."], "at_300_k_microohm_cm": 135.0, "at_other_broadenings_microohm_cm": {"0.05 eV": 147.0, "0.2 eV": 135.0, "0.4 eV": 145.0}, "notes_on_the_results": {"cautions": ["In this cell, Bragg reflections are stronger than in most of our glasses, and such partial order can lower the resistivity.", "Among the checked alloys that were calculated at 100 to 200 µΩ cm, one constant did as well as this method (22%), so a small difference from another such alloy may not be real."]}}, "density_of_states": {"method": "Our sums over the same levels, in r²SCAN without spin, by our plane-wave PAW DFT code, each broadened by exp(−x²/s²) with s = 0.15 eV, and counting both spins.", "known_error": "It wasn't checked against measurements. A measured Sommerfeld coefficient is larger than the bare one, by the electrons' coupling to vibrations and spins.", "at_the_fermi_level_per_ev_and_atom": 0.56}, "run_times": ["r²SCAN ground state and Kubo–Greenwood sums in our DFT code (97 atoms): 177 s on 16 vCPUs (AMD EPYC)."]}